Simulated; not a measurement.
{"formula": "K2PdCl2F4", "space_group": "I4/mmm", "property": "relaxed structure and formation energy", "method": {"name": "r²SCAN", "program": "dft", "known_error": "On oxides and halides in our tests, it missed measured formation enthalpies by 0.07 eV per atom and volumes by 1% on average. Its competing phases and elements may have used any of our builds. Put on one zero, their energies agreed within 0.13 meV per atom in nine of ten, but about one magnetic run in fifty ended in another state."}, "notes": ["A learned potential took the relaxation's first steps, and DFT finished it. No distortion of lower symmetry was looked for, except any that an order of spins or orbitals brings, so the crystal may be unstable against one.", "The hull is built from a list of measured and predicted phases of these elements, in the same method. Most of those were relaxed by a learned potential and then loosely by DFT, which in a few left the potential's cell as it was.", "In our tests the cohesive energies of 22 transition metals missed by 0.4 eV per atom on average, and a compound carries its elements' errors in proportion.", "The formation energy is relative to bcc K, fcc Pd (ferromagnetic in r²SCAN, unlike the real metal; the moments lower that metal by about 10 meV per Pd atom), Cl₂ molecules and F₂ molecules.", "Our list of phases has no other structure of this formula, so none was compared.", "In our tests on compounds of Rh, Ir, Pd, Pt or Au with oxygen or a halogen, the gap in r²SCAN was typically 30 to 50% narrower than HSE06's, which may itself be too wide."], "values": {"formation_energy_eV_per_atom": -1.989, "energy_above_hull_meV_per_atom": 34, "cohesive_energy_eV_per_atom": 3.31, "band_gap_eV": 1.69, "gap_is_direct": true, "least_direct_gap_eV": 1.69, "density_g_per_cm3": 3.25, "volume_Å3_per_atom": 18.83, "magnetic_order": "none", "dimensions_of_bonding": 3, "is_polar": false, "nearest_neighbours_Å": {"Pd–F": 1.93, "Pd–Cl": 2.3, "K–F": 3.08}, "neighbours": {"K": "8 F at 3.08 Å and 4 Cl at 3.24 Å [distorted KF₈Cl₄ cuboctahedron]", "Pd": "4 F at 1.93 Å and 2 Cl at 2.30 Å [PdF₄Cl₂ octahedron]", "Cl": "1 Pd at 2.30 Å and 4 K at 3.24 Å", "F": "1 Pd at 1.93 Å and 4 K at 3.08 Å"}, "shortest_distances_of_other_pairs_Å": {"K–Pd": 3.81}, "lowest_mixture_of_other_formulas": [{"formula": "K2PdF6", "space_group": "P-3m1", "share_of_atoms": 0.667, "formation_energy_eV_per_atom": -2.335, "structure_is_from": "the Materials Project"}, {"formula": "K2PdCl6", "space_group": "Fm-3m", "share_of_atoms": 0.333, "formation_energy_eV_per_atom": -1.398, "structure_is_from": "the Materials Project"}], "energy_above_that_mixture_meV_per_atom": 34}, "structure": {"cell": {"a": 6.454, "c": 8.139}, "sites": [["K", "4d", 0, 0.5, 0.25], ["Pd", "2a", 0, 0, 0], ["Cl", "4e", 0, 0, 0.2824], ["F", "8h", 0.2113, 0.2113, 0]], "relaxed_in": "r²SCAN", "before_relaxation": {"source": "a calculated one from the Alexandria database", "space_group": "I4/mmm", "cell": {"a": 6.583, "c": 8.351}, "sites": [["K", "4d", 0, 0.5, 0.25], ["Pd", "2a", 0, 0, 0], ["Cl", "4e", 0, 0, 0.2779], ["F", "8h", 0.2111, 0.2111, 0]]}}, "notes_on_the_results": {"notes": ["No moments survive from a start with parallel spins.", "The band gap is direct, at the zone-boundary point k = (0, 0, 1). Here k is in the reciprocal axes of the conventional cell."]}, "run_times": {"relaxation_and_ground_state": ["The learned potential PET-MAD, first guess at the structure, which DFT may not use (9 atoms): 9 s on 4 vCPUs (AMD EPYC).", "r²SCAN single point, 2 runs (9 atoms): 10 s (6×6×6 k-mesh) and 11 s (75 k-points, spin-polarised) on 4 vCPUs (Intel Xeon).", "r²SCAN relaxation (9 atoms, 75 k-points, 6 steps): 11 s on 4 vCPUs (Intel Xeon).", "r²SCAN single point with band energies, 3 runs (9 atoms, 75 k-points): from 7 s (bands at 10 k-points) to 12 s (bands at 59 k-points) on 4 vCPUs, summing to 28 s.", "Together these used 4.6 vCPU-minutes."]}}